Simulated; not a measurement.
{"film": "amorphous TiO₂", "guest": "Ni", "method": "Plane-wave PAW DFT in our DFT code, at Γ, in fixed periodic cells with one added atom of the guest. Many starts were proposed by a learned potential, and r²SCAN found every structure here, with a cutoff of 330 eV, coarse grids and a held total spin. Energies are single points at those structures, with a free spin and the program's search for lower electronic states, in r²SCAN, r²SCAN+rVV10 and PBEsol at 570 eV, and in HSE06 and DD-PBE0 at 510 eV. (The cutoffs are smooth, and the program's warnings quote their upper ends, 10% higher.) Another method may prefer another site, spin or path than r²SCAN's. DD-PBE0 is PBE0 with 1/ε∞ of exact exchange, here 0.18. A full shell with a wide gap was tested for a magnetic state only in r²SCAN. There is no spin–orbit coupling, and no thermal or zero-point term. A cell's highest filled and lowest empty Kohn–Sham levels are given where they lie at the guest, shifted for its images, which can put them outside the gap.", "cells": "The film is modelled by 6 periodic cells, with no surface, which were chosen from 8 for a low energy and a wide gap. First the learned potential PET-MAD-S 1.6 quenched them from the melt at a median rate of about 50 K/ps, with springs to keep hot anions from pairing. r²SCAN, in an earlier build of our DFT code, then aged each by keeping whichever of over 100 local disturbances lowered it, and r²SCAN+rVV10 relaxed it to zero stress. This record uses 3 of them.", "check_against_measurements": "We found no measured energy of solution or charge level to check these against. Ten ions' bonds in silica, two silicate glasses and As₂Se₃ were a mean of 3.7% from those in X-ray absorption, and mostly too long, which missed our mark of 3%. The measured ions have compensating charges nearby, which these lack, and six are in a glass of another composition.", "known_errors": "Cells scatter by a median 0.14 eV, and in 10 trials another seed's first search moved the stablest energy by a mean of 0.15 eV (each about 6% of a typical one), and at worst by 0.65 eV. In cells four times as large, 9 energies at charge +1 moved by a mean of 0.02 eV (about 1%), 16 at +2 by 0.10 eV (2%), and 10 at higher charges by 0.25 eV (5%), and at worst by 0.53 eV. About a tenth of charged sites have a potential that is centred away from the guest, and can be further off. VASP's r²SCAN, at the same structures, differed from 21 energies of solution by a mean of 0.04 eV (1.5%). A search twice as hard found a site over 0.1 eV lower for 16 of 81 charges, and ended that much higher for 3. Real films have rarer and deeper sites, and other defects, than a few small cells do, and their density may differ.", "film_alone": {"atoms_in_a_cell": {"O": 72, "Ti": 36}, "density_g_per_cm3": 3.83, "r²SCAN_permittivity_at_Γ_as_a_median_of_three_cells": {"static": 33.0, "optical": 5.44}, "gap_at_Γ_eV": {"r²SCAN": 3.01, "r²SCAN+rVV10": 3.01, "PBEsol": 2.63, "HSE06": 4.2, "DD-PBE0": 4.3}}, "definitions": "An energy of solution is that of moving one atom from its own crystal (ferromagnetic fcc Ni, relaxed in each semilocal method on a dense mesh), or from the vacuum, to the lowest site found in a cell. Any electrons go to or from the middle of that method's gap. A real contact sets another Fermi level, and each eV higher adds the charge × 1 eV, so a negative energy needn't mean that the metal dissolves. A charge is the whole cell's, and needn't be the guest's oxidation state. Its images are corrected by Kumagai and Oba's scheme. Charges from −1 to +3 were tried. A learned potential relaxed over 100 starts in a cell, in its voids and its bonds, and at each charge r²SCAN relaxed the lowest few and some others. In cell 1 r²SCAN also started from low sites found there for Ge, Co and Zn. In cell 2 r²SCAN also started from low sites found there for Ga, Pd and Ge. In cell 3 r²SCAN also started from low sites found there for Mn, Pt and Cr. The guest replaces no atom, so a slow reaction with the film could end lower. A charge has values only if r²SCAN leaves no loose electron, hole or spin in the film in at least half of the cells, though the film's own bonds may take up or give a pair of electrons. A level under 0 or over the gap lies in a band. Two of the film's atoms count as bonded up to 0.33 Å over their covalent radii's sum, unless both are Si, Ge, B or P and they share two or more N, O or C neighbours. A bond is listed as broken or made only if their distance also changes by over 0.5 Å, and a metal's contacts with metals, Si or Ge aren't listed.", "stablest_charge_at_mid-gap": {"r²SCAN": "+2", "r²SCAN+rVV10": "+2", "PBEsol": "+2", "HSE06": "+2", "DD-PBE0": "+2"}, "its_mean_energy_of_solution_eV": {"from_its_crystal": {"r²SCAN": -1.71, "r²SCAN+rVV10": -1.8, "PBEsol": -0.45}, "from_the_free_atom": {"r²SCAN": -6.3, "r²SCAN+rVV10": -6.65, "PBEsol": -5.91, "HSE06": -5.89, "DD-PBE0": -5.66}}, "references'_moments_μB": {"the_free_atom": 2.0, "an_atom_of_its_crystal": {"r²SCAN": 0.7, "r²SCAN+rVV10": 0.7, "PBEsol": 0.6}}, "mean_charge_levels_over_the_valence_edge_eV": {"r²SCAN": {"+3/+2": 0.83}, "r²SCAN+rVV10": {"+3/+2": 0.82}, "PBEsol": {"+3/+2": 1.09}, "HSE06": {"+3/+2": 1.11}, "DD-PBE0": {"+3/+2": 1.34}}, "methods_agree_on": {"the_stablest_charge": true, "the_sign_from_its_crystal": true, "the_sign_from_the_free_atom": true}, "by_charge": {"+2": {"mean_from_its_crystal_eV": {"r²SCAN": -1.71, "r²SCAN+rVV10": -1.8, "PBEsol": -0.45}, "mean_from_the_free_atom_eV": {"r²SCAN": -6.3, "r²SCAN+rVV10": -6.65, "PBEsol": -5.91, "HSE06": -5.89, "DD-PBE0": -5.66}, "r²SCAN_lowest_sites": {"cell 1": {"from_its_crystal_eV": -1.56, "charge_correction_in_that_eV": 0.14, "film's_bonds_changed": {"broken": {"Ti–O": 3}, "made": {"Ti–O": 3}}, "neighbours_Å": "O 1.97, O 1.98, O 2.00, O 2.02, O 2.04", "guest's_Bader_charge_e": 1.31, "cell's_moment_μB": 2.0, "guest's_Hirshfeld_moment_μB": 1.61, "highest_filled_level": {"over_the_film's_valence_edge_eV": 0.52, "share_on_the_guest": 0.39}, "atoms_within_3.6_Å_of_the_guest_xyz": "O 1.43 0.94 -0.97; O 0.00 1.59 1.18; O -1.67 -0.50 0.98; O -0.45 -1.61 -1.13; O 1.63 -1.13 0.50; O -1.12 1.72 -1.59; Ti -1.84 -2.20 0.15; Ti 0.74 -1.47 -2.49; Ti -1.20 2.73 0.24; Ti 1.12 -2.02 1.94; Ti 0.75 2.13 -2.12; Ti 3.11 0.06 -0.37; O 1.03 -0.45 2.96; O 0.31 0.23 -3.16; O -0.54 -2.75 1.53; Ti 1.36 1.56 2.44; O 2.91 0.79 1.55; O -2.87 1.77 0.51; O 2.46 -1.32 -2.00; Ti -2.93 0.39 1.98; O 0.33 3.46 -0.78"}, "cell 2": {"from_its_crystal_eV": -1.95, "charge_correction_in_that_eV": 0.2, "film's_bonds_changed": "none", "neighbours_Å": "O 1.96, O 2.03, O 2.05, O 2.16, O 2.27, O 2.41", "guest's_Bader_charge_e": 1.36, "cell's_moment_μB": 2.0, "guest's_Hirshfeld_moment_μB": 1.68, "highest_filled_level": {"over_the_film's_valence_edge_eV": 0.23, "share_on_the_guest": 0.35}, "atoms_within_3.6_Å_of_the_guest_xyz": "O -0.47 -0.64 -1.79; O 0.38 0.78 1.83; O 1.05 -1.75 0.16; O -0.23 2.11 -0.40; O -1.69 -0.80 1.29; O 1.84 0.43 -1.50; O 2.82 0.14 0.72; Ti -0.19 2.71 1.31; Ti 2.76 -1.18 -0.64; Ti 1.00 -0.50 -2.94; Ti -1.61 0.27 2.76; O -1.39 -2.84 -0.68; Ti 2.18 0.49 2.46; O -1.93 1.99 1.87; Ti -0.56 2.47 -2.26; Ti 0.32 -3.40 0.21; O -2.05 1.38 -2.41; Ti -1.49 -2.14 -2.38"}, "cell 3": {"from_its_crystal_eV": -1.63, "charge_correction_in_that_eV": 0.23, "film's_bonds_changed": {"broken": {"Ti–O": 6}, "made": {"Ti–O": 6}}, "neighbours_Å": "O 1.95, O 1.99, O 2.00, O 2.01, O 2.06", "guest's_Bader_charge_e": 1.36, "cell's_moment_μB": 2.0, "guest's_Hirshfeld_moment_μB": 1.67, "highest_filled_level": {"over_the_film's_valence_edge_eV": 0.44, "share_on_the_guest": 0.71}, "lowest_empty_level": {"over_the_film's_valence_edge_eV": 2.72, "share_on_the_guest": 0.48}, "atoms_within_3.6_Å_of_the_guest_xyz": "O 1.40 0.11 1.35; O -1.70 -0.23 -1.00; O -1.36 0.23 1.44; O 0.44 -1.75 -0.90; O 0.25 1.07 -1.74; Ti -1.39 -2.29 -1.58; Ti -3.11 -0.17 0.32; Ti -1.57 0.74 -2.66; Ti 1.90 1.05 -2.44; O -2.55 -2.17 0.04; O 3.10 0.23 -1.35; Ti 1.47 -1.02 2.92; Ti -1.85 2.32 1.88; O 0.00 2.77 2.22; Ti 3.01 1.10 1.56; O -0.38 -1.51 3.23; Ti 1.48 -2.38 -2.25"}}}, "+3": {"mean_from_its_crystal_eV": {"r²SCAN": -1.04, "r²SCAN+rVV10": -1.12, "PBEsol": -0.22}, "mean_from_the_free_atom_eV": {"r²SCAN": -5.63, "r²SCAN+rVV10": -5.97, "PBEsol": -5.68, "HSE06": -4.9, "DD-PBE0": -4.85}, "r²SCAN_lowest_sites": {"cell 1": {"from_its_crystal_eV": -1.03, "charge_correction_in_that_eV": 0.3, "film's_bonds_changed": {"broken": {"Ti–O": 4}, "made": {"Ti–O": 3}}, "neighbours_Å": "O 1.84, O 1.85, O 1.86, O 1.91, O 2.08", "guest's_Bader_charge_e": 1.45, "cell's_moment_μB": 1.0, "guest's_Hirshfeld_moment_μB": 0.86, "lowest_empty_level": {"over_the_film's_valence_edge_eV": 1.38, "share_on_the_guest": 0.44}, "atoms_within_3.6_Å_of_the_guest_xyz": "O 0.04 1.48 1.10; O -1.50 -0.55 0.94; O 1.37 0.81 -0.96; O -0.41 -1.50 -1.10; O 1.64 -1.18 0.49; O -1.09 1.67 -1.67; Ti -1.82 -2.28 0.14; Ti -1.23 2.72 0.19; Ti 0.78 -1.49 -2.52; Ti 1.16 -2.10 1.93; Ti 0.74 2.11 -2.16; Ti 3.13 0.00 -0.39; Ti 1.40 1.49 2.43; O 1.06 -0.53 2.95; O -0.49 -2.83 1.50; O 0.37 0.18 -3.22; O -2.83 1.65 0.47; O 2.94 0.72 1.53; Ti -2.88 0.26 1.95; O 2.48 -1.39 -2.03; O 0.34 3.40 -0.81"}, "cell 2": {"from_its_crystal_eV": -1.07, "charge_correction_in_that_eV": 0.39, "film's_bonds_changed": "none", "neighbours_Å": "O 1.85, O 1.90, O 1.91, O 1.94, O 2.11", "guest's_Bader_charge_e": 1.49, "cell's_moment_μB": 1.0, "guest's_Hirshfeld_moment_μB": 0.92, "lowest_empty_level": {"over_the_film's_valence_edge_eV": 1.04, "share_on_the_guest": 0.44}, "atoms_within_3.6_Å_of_the_guest_xyz": "O -0.59 -0.67 -1.62; O 0.28 0.64 1.77; O 0.80 -1.70 0.30; O -0.44 1.86 -0.31; O 1.62 0.33 -1.32; O -2.00 -0.91 1.53; O 2.71 0.01 0.85; Ti 2.63 -1.31 -0.51; Ti -0.39 2.62 1.39; Ti 0.88 -0.57 -2.84; Ti 2.03 0.36 2.56; Ti -0.76 2.36 -2.19; O -1.58 -2.87 -0.52; Ti 0.12 -3.41 0.37; O -2.09 1.90 2.00; O -2.25 1.29 -2.33; Ti -1.90 0.19 2.94; O 0.43 1.40 -3.25; Ti -1.67 -2.22 -2.25"}, "cell 3": {"from_its_crystal_eV": -1.01, "charge_correction_in_that_eV": 0.41, "film's_bonds_changed": {"broken": {"Ti–O": 7}, "made": {"Ti–O": 5}}, "neighbours_Å": "O 1.83, O 1.84, O 1.84, O 1.85, O 2.05", "guest's_Bader_charge_e": 1.52, "cell's_moment_μB": 1.0, "guest's_Hirshfeld_moment_μB": 0.9, "lowest_empty_level": {"over_the_film's_valence_edge_eV": 1.4, "share_on_the_guest": 0.44}, "atoms_within_3.6_Å_of_the_guest_xyz": "O 0.73 1.08 -1.29; O -1.26 -0.35 1.30; O -1.49 -0.07 -1.08; O 1.36 0.11 1.26; O 0.42 -1.79 -0.91; Ti -2.99 -0.20 0.28; Ti -1.38 -2.34 -1.67; Ti 2.10 1.09 -2.36; O -2.55 -2.18 -0.17; Ti -1.86 0.63 -2.83; Ti 1.50 -1.01 2.95; O -2.96 1.73 0.57; Ti 3.00 1.10 1.42; O 0.01 2.82 2.14"}}}}, "charges_with_no_value": {"−1": "In r²SCAN an electron lies in the film, away from the guest, in most or all of the cells.", "0": "In r²SCAN an electron lies in the film, away from the guest, in most or all of the cells.", "+1": "In r²SCAN an electron lies in the film, away from the guest, in most or all of the cells."}, "run_times": ["the guest's starting places, by geometry alone, 3 runs: 7 s each on 4 vCPUs (Intel Xeon).", "relaxations with a learned potential, and not DFT, 30 runs (109 atoms): 7 to 18 s each on one shared H100.", "relaxations at each charge, in r²SCAN at the searches' cutoff, in our DFT code, 3 runs (109 atoms): 154 to 184 s each on one H100.", "relaxations at each charge, in r²SCAN at the searches' cutoff, in our DFT code, 6 runs (109 atoms): 467 to 1,652 s each on 4 vCPUs (AMD EPYC 9755).", "single points in r²SCAN, then r²SCAN+rVV10, then PBEsol, with the search for lower states, in our DFT code, 9 runs (108 to 109 atoms): 77 to 523 s each on 8 vCPUs (AMD EPYC, AMD EPYC 9755, Intel Xeon 6975P-C).", "single points in HSE06, then DD-PBE0, with the search for lower states, in our DFT code, 3 runs (108 atoms): 14 to 15 s each on one H200.", "relaxations of the film with the guest taken out, in r²SCAN at the searches' cutoff, in our DFT code, 5 runs (108 atoms): 78 to 162 s each on 4 vCPUs (AMD EPYC, AMD EPYC 9755).", "single points in r²SCAN, with the search for lower states, in our DFT code, 4 runs (108 atoms): 96 to 159 s each on 8 vCPUs (AMD EPYC 9755).", "single points in HSE06, then DD-PBE0, with the search for lower states, in our DFT code, 6 runs (109 atoms): 29 to 44 s each on one H100.", "the free atom in r²SCAN, in our DFT code (1 atoms): 366 s on 8 vCPUs (AMD EPYC).", "the free atom in r²SCAN+rVV10, in our DFT code (1 atoms): 402 s on 8 vCPUs (AMD EPYC).", "the free atom in PBEsol, in our DFT code (1 atoms): 344 s on 8 vCPUs (AMD EPYC).", "the free atom in HSE06, in our DFT code (1 atoms): 171 s on 8 vCPUs (AMD EPYC).", "the free atom in DD-PBE0, in our DFT code (1 atoms): 223 s on 8 vCPUs (Intel Xeon).", "the guest's own crystal, relaxed in r²SCAN, in our DFT code (1 atoms): 9 s on 8 vCPUs (AMD EPYC).", "the guest's own crystal, relaxed in r²SCAN+rVV10, in our DFT code (1 atoms): 8 s on 8 vCPUs (AMD EPYC).", "the guest's own crystal, relaxed in PBEsol, in our DFT code (1 atoms): 8 s on 8 vCPUs (AMD EPYC)."]}